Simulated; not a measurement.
{"formula": "Ba3CuIn", "space_group": "C2/m", "property": "relaxed structure and formation energy", "method": {"name": "r²SCAN", "program": "dft", "known_error": "On alloys and other crystals with few anions or none in our tests, it missed measured formation enthalpies by 0.05 eV per atom and volumes by 1.5% on average. Its competing phases and elements may have used any of our builds. Put on one zero, their energies agreed within 0.13 meV per atom in nine of ten, but about one magnetic run in fifty ended in another state."}, "notes": ["DFT took every step of the relaxation. No distortion of lower symmetry was looked for, except any that an order of spins or orbitals brings, so the crystal may be unstable against one.", "The hull is built from a list of measured and predicted phases of these elements, in the same method. Most of those were relaxed by a learned potential and then loosely by DFT, which in a few left the potential's cell as it was.", "In our tests the cohesive energies of 22 transition metals missed by 0.4 eV per atom on average, and a compound carries its elements' errors in proportion.", "The states at the Fermi level are averaged over about 0.1 eV.", "A label such as Ba1 counts that element's sites, in the structure's order.", "The formation energy is relative to bcc Ba, fcc Cu and tetragonal In.", "Our list of phases has no other structure of this formula, so none was compared.", "r²SCAN can give a metal moments that are too large, or that the real one lacks, and can choose the wrong order."], "values": {"formation_energy_eV_per_atom": -0.204, "energy_above_hull_meV_per_atom": 85, "cohesive_energy_eV_per_atom": 2.68, "band_gap_eV": 0.0, "states_at_fermi_level_per_eV_per_atom": 0.71, "unenhanced_sommerfeld_coefficient_mJ_per_K2_per_mol_of_atoms": 1.66, "density_g_per_cm3": 4.54, "volume_Å3_per_atom": 43.14, "magnetic_order": "ferromagnetic", "kind_of_order_is_decided_in_this_method": true, "net_moment_μB_per_formula_unit": 0.22, "dimensions_of_bonding": 3, "is_polar": false, "nearest_neighbours_Å": {"Cu–Cu": 2.45, "Ba–Cu": 3.12, "Ba–In": 3.62}, "neighbours": {"Ba1": "4 In (2 at 3.62 and 2 at 3.80 Å) and 9 Ba (1 at 3.84 and 8 at 4.45 to 4.68 Å)", "Ba2": "3 Cu (1 at 3.37 and 2 at 3.50 Å), 3 In (2 at 3.65 and 1 at 4.00 Å) and 9 Ba at 4.38 to 4.68 Å", "Ba3": "3 Cu (1 at 3.12 and 2 at 3.32 Å), 1 In at 3.64 Å and 10 Ba at 4.38 to 4.65 Å", "Cu": "2 Cu at 2.45 Å (131° apart) and 6 Ba at 3.12 to 3.50 Å", "In": "8 Ba at 3.62 to 4.00 Å"}, "lowest_mixture_of_other_formulas": [{"formula": "Ba28In11", "space_group": "Imm2", "share_of_atoms": 0.709, "formation_energy_eV_per_atom": -0.395, "structure_is_by_analogy": true}, {"formula": "BaCu3", "space_group": "R-3m", "share_of_atoms": 0.218, "formation_energy_eV_per_atom": -0.028, "structure_is_from": "Alexandria"}, {"formula": "BaCu", "space_group": "P6_3/mmc", "share_of_atoms": 0.073, "formation_energy_eV_per_atom": -0.039, "structure_is_from": "the Materials Project"}], "energy_above_that_mixture_meV_per_atom": 85}, "structure": {"cell": {"a": 19.42, "b": 4.447, "c": 10, "beta": 92.49}, "sites": [["Ba", "4i", 0.0392, 0, 0.3271], ["Ba", "4i", 0.2498, 0, 0.6987], ["Ba", "4i", 0.3911, 0, 0.0527], ["Cu", "4i", 0.2302, 0, 0.032], ["In", "4i", 0.3896, 0, 0.4164]], "relaxed_in": "r²SCAN", "before_relaxation": {"source": "a calculated one from the Alexandria database", "space_group": "C2/m", "cell": {"a": 19.445, "b": 4.46, "c": 9.972, "beta": 91.91}, "sites": [["Ba", "4i", 0.0423, 0, 0.3218], ["Ba", "4i", 0.2481, 0, 0.6986], ["Ba", "4i", 0.3916, 0, 0.0557], ["Cu", "4i", 0.2276, 0, 0.0372], ["In", "4i", 0.393, 0, 0.4186]]}}, "run_times": {"relaxation_and_ground_state": ["The learned potential PET-MAD, first guess at the structure, which DFT may not use (10 atoms): 12 s on 4 vCPUs (AMD EPYC).", "r²SCAN single point, 4 runs (10 atoms): from 16 s (80 k-points, light settings) to 61 s (25 k-points, spin-polarised) on 4 vCPUs (AMD EPYC), summing to 2.2 min.", "r²SCAN single point, 22 runs (spin-polarised, light settings): from 14 s (10 atoms, 80 k-points) to 4.9 min (40 atoms, 40 k-points) on 16 vCPUs (AMD EPYC), summing to 28 min.", "r²SCAN relaxation, 8 runs: from 22 s (10 atoms, 40 k-points, spin-polarised, 4 steps) to 1.7 min (20 atoms, 120 k-points, spin-polarised, 3 steps) on 16 vCPUs (AMD EPYC), summing to 8.1 min.", "r²SCAN single point with band energies (10 atoms, 240 k-points, bands at 168 k-points, spin-polarised): 76 s on 16 vCPUs (AMD EPYC).", "Together these used 10 vCPU-hours."]}}